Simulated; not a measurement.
{"formula": "Zr4RhCd", "space_group": "P4/mmm", "property": "optical response and colour of a metal", "method": {"name": "r²SCAN", "program": "dft", "known_error": "In our tests on 21 metals, its reflectance near 633 nm missed the measured one by 4 percentage points in the median, but by 19 to 28 in copper, TiN and AuAl₂, and in an earlier test by 38 in VN."}, "notes": ["The spectrum is that of independent particles, without local fields or spin–orbit coupling. The free electrons' damping isn't calculated, but taken as 0.1 eV. The transitions between bands are smeared by 0.1 eV, and their lifetimes, which would smooth peaks and dips, are left out.", "A reflectance is a flat surface's at normal incidence, and the colour is that of its mirror reflection in daylight. They and ε are means over polarisations. The film is free-standing and has that mean ε, and the sunlight is AM1.5G. The sphere is far smaller than the wavelength, and a value for a range is a mean over photon energy.", "The lowest plasmon is taken as the first energy at which ε₁ rises through zero with an ε₂ under 2, or under 5 if that zero is sharp. The strongest peak of energy loss can lie far higher. Over 8 eV ε₁ often grazes zero, so the plasmon can be many eV wide, and another zero could have counted. Its energy hasn't been tested against measurement."], "structure": {"cell": {"a": 3.317, "c": 11.425}, "sites": [["Zr", "2g", 0, 0, 0.3224], ["Zr", "2h", 0.5, 0.5, 0.142], ["Rh", "1a", 0, 0, 0], ["Cd", "1d", 0.5, 0.5, 0.5]], "relaxed_in": "r²SCAN", "starting_structure": "a calculated one from the Open Quantum Materials Database"}, "values": {"unscreened_plasma_energy_of_free_electrons_eV": 3.61, "least_unscreened_plasma_energy_over_polarisations_eV": 2.59, "polarisation_of_plasmon_and_onset": "across c", "lowest_plasmon_eV": 14.31, "interband_onset_eV": null, "reflectance_percent": {"450 nm": 56, "550 nm": 58, "633 nm": 58, "650 nm": 58}, "permittivity_at_633_nm": {"ε1": 2.4, "ε2": 27}, "interband_ε2": {"0.5 eV": 53, "0.75 eV": 38, "1 eV": 40, "1.25 eV": 34, "1.5 eV": 26, "2 eV": 27, "3 eV": 13, "5 eV": 10}, "colour_CIELAB": {"L*": 81, "a*": -1, "b*": 2, "C*": 2}, "sunlight_absorbed_by_an_opaque_piece_percent": 41, "daylight_through_a_10_nm_film_percent": 18, "width_of_hyperbolic_range_eV": 0.0, "absorption_of_a_small_sphere_in_water_um2_per_um3": {"400 to 700 nm": 14, "700 to 1350 nm": 4.6}, "mean_interband_ε2_from_800_to_2500_nm": 36}, "ground_state": {"method": "r²SCAN", "program": "dft", "energy_above_hull_meV_per_atom": 0, "magnetic_order": "none"}, "notes_on_the_results": {"notes": ["The free electrons' plasma energy is 3.61 eV (4.0 across c and 2.6 along c). The plasmon is given for light polarised across c, where the crystal conducts best. That polarisation's ε₁ first rises through zero at 0.81 eV, but with an ε₂ of 35 that is too damped to count as a plasmon. The lowest zero that is sharp, or has little loss, is the plasmon at 14.31 eV.", "Up to 8 eV, the mean ε₂ of the transitions between bands has a local peak of 14 at 3.8 eV. For light polarised across c, the ε₂ of the transitions between bands is already over 1 at 0.3 eV, the lowest energy that is looked at, so no onset is given. A clear window, in which it stays under 1 just above the plasmon, is looked for only where the plasmon lies under 5 eV.", "At 633 nm, by axis, ε is 7.2 + 29i across c and −7.1 + 23i along c. Depending on the polarisation, it reflects 56% across c and 62% along c, a contrast of 6 points.", "Between 0.5 and 5 eV, a small sphere of it in water absorbs with its most prominent peak at 3.24 eV, where its cross-section for each volume is 31 μm² per μm³ and ε is −0.51 + 9.2i for the polarisation that absorbs most. By 5 eV that cross-section has risen further, to 53. The sphere's plasmon needs ε₁ near −3.5 and a small ε₂.", "From 1.40 eV to 2.20 eV, ε₁ is negative for one polarisation and positive for another, and that is the widest of several such stretches. But to count as hyperbolic it has to be larger in size than ε₂ in both, and no such range is 0.05 eV wide. Within that stretch it comes nearest at 1.88 eV, where ε is 8.9 + 27i across c and −8.6 + 26i along c."]}, "run_times": {"this_property": ["r²SCAN single point with independent-particle optics (6 atoms, 486 k-points, 106 bands, k·p interpolation between the k-points): 47 s on 4 vCPUs (Intel Xeon)."]}}